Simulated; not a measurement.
{"property": "capture of carriers at a defect's level", "host": "monoclinic HfO₂", "formula": "HfO2", "space_group": "P2_1/c", "defect": "Al on a site of Hf next to Lu on a site of Hf", "symbol": "Al_Hf–Lu_Hf", "level": "(0/-1)", "series": ["Capture at the levels of Al_Hf–Lu_Hf in monoclinic HfO₂", "Capture at the (0/-1) level of Al_Hf in monoclinic HfO₂, alone and with a neighbouring defect", "Capture at the (0/-1) level of Lu_Hf in monoclinic HfO₂, alone and with a neighbouring defect"], "method": "Every value is calculated by DFT, and not measured, in our plane-wave PAW DFT code. Each is under its method's name: the screened hybrid HSE06; DD-r²SCAN, which is r²SCAN with a share of 1/ε∞ = 0.22 of unscreened exact exchange; the middle-range hybrid HISS; or plain r²SCAN, whose gap is too narrow. The cell has 144 sites, on r²SCAN's lattice, with one mean-value k-point and smooth cutoffs centred on 510 eV (HSE06 and HISS) and 540 eV (DD-r²SCAN and r²SCAN). Each charge's start came from a search of many sites, shapes and spins in r²SCAN and HSE06, on an earlier build. HSE06 relaxed those starts. To find two states that a downhill path joins, one charge's structure is then given the other charge and relaxed. Each method relaxed both states at those spins, and followed each along the line through the minima, with closed shells kept unpolarised. Lower electronic states were searched for at both minima's structures, and not at the other points. The points take a looser SCF tolerance than the default, which moved a test's energy by under 0.2 meV. Where the carrier leaves its orbital on the defect, the difference of the two curves is extended as a straight line. Levels have Kumagai and Oba's correction (Phys. Rev. B 89, 195205), and count from that method's own band edges. The ions beyond the cell are added, as a second vibration that a point charge displaces, to the relaxation energies, Huang–Rhys factors, light, barriers and cross-sections. Cross-sections follow Alkauskas, Yan and Van de Walle (Phys. Rev. B 90, 075202), on each method's anharmonic curves. All take HSE06's electron–phonon coupling with the bands within 26 meV of the edge, uncorrected for the cell's charge, and a point charge's Sommerfeld factor at HSE06's harmonic mean mass. That analysis is by our own code. There is no spin–orbit coupling, dispersion term, vibrational entropy or narrowing of the gap by vibrations.", "lab_check": {"result": "This kind missed most of the marks that were set before it was compared with measurements. Only its levels passed. The figures are HSE06's, mostly for Si, Ge and GaN, and no gate oxide or silicon nitride was checked.", "levels": "Passed in HSE06 and DD-r²SCAN, and missed in the other two. 55 of 57 were found, and missed by 0.13 eV on average (10% of the gap), and by up to 0.67. DD-r²SCAN's missed by 0.13, HISS's by 0.18 and r²SCAN's by 0.28. Differences within a host missed by 0.14 eV, which is 90% of their mean size, though those over 0.2 eV had the right sign in 93% of pairs. The only three in oxides (Ga₂O₃ and ZnO) were all about 0.4 eV too shallow (34 to 71% of their depth). HSE06's gaps of GaN and AlN are 8% too narrow, and the other hybrids' 5 to 16% too wide. Oxides' gaps may be further off.", "relaxation_energies": "Missed. 20 were too large by 0.17 eV on average (53% of the measured mean), as an offset and not a factor, and the other hybrids' were larger still. In GaN about 0.07 eV of that comes from how the measured ones are defined. Changes within a host were good to 28%, and those over 0.1 eV had the right sign in 96% of pairs. Ten phonon energies were 37% too low, largely as they leave out the ions beyond the cell.", "light": "Missed. All 16 energies were too low, by 0.45 eV on average (17%; DD-r²SCAN's missed by 12% and HISS's by 11%) and by up to 1.3 in ZnO, though changes over 0.2 eV within a host all had the right sign. Ten widths in GaN were within 11% on average, but their order was unreliable.", "cross_sections": "Missed badly. 30 of 44 got a value. The 16 that release under three times their relaxation energy were off by a median factor of 10, and by up to 10⁵. The other 14 were off by a median factor of about 6,000, and by up to 10¹⁰ or more, nearly all too low, as were all 7 at attractive centres.", "barriers": "Missed. The cross-sections' own had a value for only 11, which missed by 0.02 eV on average, or as much as their size. Of the 16 classical barriers on the curves, 8 were under 0.1 eV, and the rest were 0.12 to 2.3 eV. So a high barrier or a small cross-section here doesn't show that the real capture is slow."}, "known_error": "A random sample, of 69 levels of 25 defects, was repeated in HSE06 in a cell about twice as large, at one k-point. In gaps over 2 eV the levels moved by 0.3% of the gap on average, the relaxation energies by 1.5% of their mean and the barriers by 5% of theirs. In narrower gaps those were 1.3%, 7% and 27%, the last mostly in a few cases. Cross-sections typically moved under twofold, but at worst by over 10⁵ (in Ge). By the later, fuller set of those repeats, about one in nine distances between the minima, and one in seven Huang–Rhys factors, moved by 10% or more. Searching 26 crossings in all coordinates changed their barriers by about 20% of their mean, and lowered 5 by over 0.1 eV. In a small cell, VASP's HSE06 repeated 172 sums of the two relaxation energies to 0.3% of their mean in the wider gaps, and to 0.5% in the narrower. In one more it ended in another electronic state, and was 55% higher. A barrier that rests on an extended curve is rough. Searching 61 defects again, with three times the random moves, found a lower state at 7 of their 183 stable charges (4%).", "definitions": "Q is the mass-weighted distance along the straight line from the higher charge's minimum (x = 0) to the lower's (x = 1). A charge's relaxation energy is its energy at the other's structure above its own minimum. Its phonon energy is from the cell's curvature along Q about that minimum, and its Huang–Rhys factor counts the phonons in its relaxation. A barrier on the curves is the least classical energy at which the two states meet, with the carrier at its band's edge. Tunnelling or a crossing off the line can make a real activation energy far lower, and a repulsive centre's field adds to it. Marcus's is (released − λ)²/4λ, for the mean relaxation energy λ, where the two are within twofold. A capture is inverted if it releases more than the final charge's relaxation energy. Light's energies are vertical ones, between the level and that band's edge. They're given where they lie in the gap and both charges keep the carrier on the defect, and don't show that it glows. A width is at half height, for a Gaussian. It takes one vibration along the line for all those in the cell, and so is narrower than they would give wherever soft and stiff ones both take part. A cross-section is for direct capture by many phonons alone, into one final structure, and is the coefficient over √(3kT/m), with the density-of-states mass. It leaves out capture through excited or hydrogen-like states, other vibrations, Auger capture and light, so a real one can be far larger. The carrier is taken to be in its band, though many oxides trap holes by themselves. A host's atom between the sites, with an empty site beside it, has sometimes just swung aside by about 1 Å, with its bonds whole. A small v is a vacancy.", "notes_with_values_in_HSE06_unless_they_name_another_method": ["In this host HSE06 traps a hole with no defect, about 0.11 eV from its band's edge. So a defect binds one only by as much as its level is deeper than that.", "Some of these results are doubtful; see the notes after them."], "band_gap_eV": {"HSE06": 5.72, "DD-r²SCAN": 6.58, "HISS": 6.58, "r²SCAN": 4.59}, "level_above_valence_band_eV": {"HSE06": 1.74, "DD-r²SCAN": 2.02, "HISS": 2.36, "r²SCAN": 0.68}, "distance_between_the_minima_u½Å": {"HSE06": 4.44, "DD-r²SCAN": 4.45, "HISS": 4.43, "r²SCAN": 4.94}, "longest_move_of_an_atom_Å": {"HSE06": 0.58, "DD-r²SCAN": 0.59, "HISS": 0.61, "r²SCAN": 0.63}, "part_of_each_relaxation_energy_from_ions_beyond_the_cell_eV": 0.28, "states": [{"charge": 0, "net_spin_μB": 0, "structure_in_HSE06": "One O lies between the sites, with 1 O at 1.46 Å, 1 Al at 1.89 Å and 2 Hf at 2.20 to 2.86 Å. One Lu lies on a 7-fold site of Hf, with 6 O at 2.12 to 2.28 Å. One Al lies 0.47 Å from a 7-fold site of Hf, with 5 O at 1.79 to 2.00 Å. A 3-fold site of O is empty, 1.13 Å from the O, 2.15 Å from the Lu and 2.42 Å from the Al.", "relaxation_energy_eV": {"HSE06": 2.49, "DD-r²SCAN": 2.63, "HISS": 3.26, "r²SCAN": 1.3}, "phonon_energy_meV": {"HSE06": 59, "DD-r²SCAN": 59, "HISS": 65, "r²SCAN": 51}, "Huang_Rhys_factor": {"HSE06": 41.0, "DD-r²SCAN": 43.0, "HISS": 49.0, "r²SCAN": 23.0}}, {"charge": -1, "net_spin_μB": 1, "structure_in_HSE06": "One Lu lies on a 7-fold site of Hf, with 7 O at 2.12 to 2.56 Å. One Al lies 0.34 Å from a 7-fold site of Hf, with 6 O at 1.85 to 2.15 Å. Those two atoms are 3.99 Å apart.", "relaxation_energy_eV": {"HSE06": 4.21, "DD-r²SCAN": 4.38, "HISS": 4.6, "r²SCAN": 3.94}, "phonon_energy_meV": {"HSE06": 31, "DD-r²SCAN": 31, "HISS": 29, "r²SCAN": 25}, "Huang_Rhys_factor": {"HSE06": 130.0, "DD-r²SCAN": 140.0, "HISS": 150.0, "r²SCAN": 150.0}}], "electron_capture": {"reaction": "Al_Hf–Lu_Hf(0) + e⁻ → Al_Hf–Lu_Hf(-1)", "centre": "neutral", "energy_released_eV": {"HSE06": 3.98, "DD-r²SCAN": 4.56, "HISS": 4.22, "r²SCAN": 3.91}, "barrier_rests_on_an_extended_curve_in": "HSE06 and HISS", "barrier_on_the_curves_eV": {"HSE06": 0.01, "DD-r²SCAN": 0.0, "HISS": 0.02, "r²SCAN": 0.0}, "Marcus's_barrier_eV": {"HSE06": 0.03, "DD-r²SCAN": 0.08, "HISS": 0.01}, "emitted_light_eV": {"DD-r²SCAN": 0.19}, "no_cross_section": "No usable electron–phonon coupling was obtained."}, "hole_capture": {"reaction": "Al_Hf–Lu_Hf(-1) + h⁺ → Al_Hf–Lu_Hf(0)", "centre": "attractive", "energy_released_eV": {"HSE06": 1.74, "DD-r²SCAN": 2.02, "HISS": 2.36, "r²SCAN": 0.68}, "Marcus's_barrier_eV": {"HSE06": 0.19, "DD-r²SCAN": 0.16, "HISS": 0.16}, "absorbed_light_that_frees_the_carrier_eV": {"DD-r²SCAN": 6.39}, "doubts_on_the_cross_section": "The coupling along the line is very weak, as it is where symmetry forbids it, so other vibrations, or a band just past the edge, may carry the capture. The coupling was taken at a minimum beyond the stretch over which the curves follow one orbital, so it may be another orbital's. An attractive centre often captures much faster through its hydrogen-like states.", "direct_multiphonon_cross_section_at_300_K_cm²": {"HSE06": 1.3e-18, "DD-r²SCAN": 1.4e-17, "HISS": 3.3e-18, "r²SCAN": 1.1e-20}, "its_range_among_the_hybrids_in_decades": 1.0, "in_HSE06": {"coupling_eV_per_u½Å": 0.0008, "coupling_taken_at": "Al_Hf–Lu_Hf(0)", "Sommerfeld_factor_at_300_K": 15.0, "coefficient_at_300_K_cm³_per_s": 8.9e-12, "cross_section_cm²": {"150 K": 1.5e-19, "450 K": 3.9e-18}, "its_activation_energy_near_300_K_eV": 0.08}}, "agreement_between_methods": {"the_level_lies": {"in the gap's lower half": "HSE06, DD-r²SCAN, HISS and r²SCAN"}, "the_lower_barrier_on_the_curves_is": {"the electron's": "HSE06, DD-r²SCAN, HISS and r²SCAN"}, "the_electron's_capture_is": {"not inverted": "HSE06, HISS and r²SCAN", "inverted": "DD-r²SCAN"}, "the_hole's_capture_is": {"not inverted": "HSE06, DD-r²SCAN, HISS and r²SCAN"}, "range_of_λ_among_the_hybrids_as_percent_of_its_mean": 16}, "atoms_in_HSE06": {"orbital_that_takes_the_carrier": "By Löwdin's projections at x = 0.4 and one k-point, which can make like atoms differ, it has 46% on O1 (mostly p) and 40% on O2 (mostly p), and 1% on the half of the atoms that is furthest from the defect.", "bonds_and_near_distances_that_change_most_Å_from_0_to_-1": ["O2–O1 1.456 → 2.181", "O1–Lu1 3.273 → 2.564", "Hf2–O1 2.856 → 3.176", "O12–Al1 2.432 → 2.151", "Hf3–O2 2.254 → 2.124", "O2–Hf2 2.252 → 2.146"], "columns": "atom | place at x = 0, in Å from the defect's middle | move to x = 1, in Å | moments at x = 0 and 1, in μB | Bader charges likewise", "nearest_atoms": ["O1 | 0.95 -0.11 0.47 | -0.55 0.14 -0.14 | 0.00 0.53 | -0.80 -1.13", "Lu1 | -1.91 1.41 -0.04 | 0.14 -0.07 0.01 | 0.00 0.02 | 2.22 2.24", "Al1 | 1.04 -1.60 -0.69 | -0.01 0.17 0.01 | 0.00 0.01 | 2.59 2.59", "O2 | 2.19 -0.05 1.23 | 0.14 0.06 0.13 | 0.00 0.38 | -0.77 -1.14", "O3 | -0.61 -2.29 -0.70 | 0.02 -0.01 -0.05 | 0.00 0.01 | -1.49 -1.46", "O4 | 2.13 -2.74 -1.65 | -0.02 0.01 0.01 | 0.00 0.00 | -1.51 -1.48", "O5 | 0.37 -0.57 -2.15 | -0.03 -0.02 -0.13 | 0.00 0.01 | -1.46 -1.44", "O6 | 1.77 -2.59 0.88 | -0.01 0.06 0.00 | 0.00 0.00 | -1.48 -1.47", "O7 | -0.57 2.88 -0.78 | 0.00 0.05 0.00 | 0.00 0.00 | -1.37 -1.37", "O8 | -3.43 2.55 1.01 | 0.04 -0.03 -0.01 | 0.00 0.00 | -1.41 -1.41", "O9 | -2.49 -0.14 -1.46 | 0.00 -0.01 -0.01 | 0.00 0.00 | -1.42 -1.42", "O10 | -1.02 2.02 1.88 | 0.02 0.01 0.03 | 0.00 0.00 | -1.37 -1.37", "Hf1 | 0.65 1.04 2.32 | 0.03 -0.09 -0.07 | 0.00 0.00 | 2.75 2.75", "O11 | -2.99 2.47 -1.69 | 0.03 -0.01 0.00 | 0.00 0.00 | -1.41 -1.41", "O12 | 2.77 -0.08 -1.47 | -0.14 -0.08 0.09 | 0.00 0.00 | -1.41 -1.46", "Hf2 | 3.31 1.40 -0.08 | -0.04 -0.04 0.05 | 0.00 0.00 | 2.77 2.78", "Hf3 | 2.87 -1.70 2.61 | -0.01 0.06 -0.02 | 0.00 0.01 | 2.76 2.76"]}, "curves_in_HSE06": {"columns": "x | Q in u½Å | the cell's energy in eV above its own minimum, of Al_Hf–Lu_Hf(0) | of Al_Hf–Lu_Hf(-1). Brackets mark a point that the curve leaves out, as one charge's electrons are changing their state there or before it, and a dash one that wasn't obtained.", "points": ["-0.44 | -1.95 | 2.661 | –", "-0.35 | -1.54 | 1.450 | –", "-0.25 | -1.09 | 0.633 | –", "-0.16 | -0.72 | 0.245 | (4.385)", "0.00 | 0.00 | 0.000 | (3.923)", "0.20 | 0.89 | 0.241 | 2.320", "0.40 | 1.78 | 0.766 | 1.135", "0.60 | 2.66 | 1.361 | 0.442", "0.80 | 3.55 | 1.869 | 0.098", "1.00 | 4.44 | 2.209 | 0.000", "1.23 | 5.47 | (2.381) | 0.109", "1.56 | 6.90 | (2.558) | 0.546", "1.91 | 8.48 | – | 1.691", "2.07 | 9.18 | – | 2.678"]}, "host_crystal": {"primitive_cell_Å": ["5.1136 0.0000 -0.0068", "0.0000 5.1816 0.0000", "-0.8647 0.0000 5.2237"], "supercell_matrix": [[-1, 2, -1], [1, 2, 1], [2, -1, -1]], "nearest_image_Å": 12.4, "means_over_directions_in_r²SCAN": {"optical_permittivity": 4.55, "static_permittivity": 17.6, "mean_longitudinal_optical_phonon_meV": 83}, "masses_of_one_band_and_valley_in_HSE06": {"electron": {"density_of_states": 1.6, "harmonic_mean": 1.3}, "hole": {"density_of_states": 3.1, "harmonic_mean": 2.7}}}, "notes_on_the_results": {"notes_with_values_in_HSE06_unless_they_name_another_method": ["At the other charge's structure Al_Hf–Lu_Hf(0) has a lower electronic state than the one whose values are given: by 0.62 eV in HSE06 (net spin 2 μB), 0.79 eV in DD-r²SCAN (net spin 2 μB), 1.01 eV in HISS (net spin 2 μB) and 0.41 eV in r²SCAN (net spin 2 μB).", "Al_Hf–Lu_Hf(-1) is never the lowest charge (a negative U), by at least 0.24 eV: 0 and -2 are equal at 1.50 eV from the valence band's edge.", "When the search's Al_Hf–Lu_Hf(0), which is 0.39 eV above the lowest, was given an electron, it relaxed to a state 0.48 eV above the lowest Al_Hf–Lu_Hf(-1).", "In HSE06 and HISS the carrier changes its orbital on the defect between the minima. The curves keep to one orbital, so barriers beyond that change are less sure.", "In HISS and r²SCAN an atom moves by over 0.6 Å, so one straight vibration describes the change only roughly."]}, "run_times": ["HSE06 relaxation and search for lower electronic states in our DFT code, 4 runs (144 atoms): 32 to 61 s each on one H100.", "HSE06 in our DFT code: both charges' relaxations, the points of both curves, and the searches for lower electronic states (144 atoms): 357 s on one H100.", "HSE06 relaxation of the perfect supercell, and band edges in the primitive cell, in our DFT code (144 atoms): 19 s on one H200.", "HSE06 electron–phonon couplings with the band edges in our DFT code (144 atoms): 69 s on one H100.", "DD-r²SCAN in our DFT code: both charges' relaxations, the points of both curves, and the searches for lower electronic states (144 atoms): 376 s on one H100.", "DD-r²SCAN relaxation of the perfect supercell, and band edges in the primitive cell, in our DFT code (144 atoms): 17 s on one H200.", "HISS in our DFT code: both charges' relaxations, the points of both curves, and the searches for lower electronic states (144 atoms): 452 s on one H100.", "HISS relaxation of the perfect supercell, and band edges in the primitive cell, in our DFT code (144 atoms): 49 s on one H200.", "r²SCAN in our DFT code: both charges' relaxations, the points of both curves, and the searches for lower electronic states (144 atoms): 1,511 s on 32 vCPUs (Intel Xeon 6975P-C).", "r²SCAN relaxation of the perfect supercell, and band edges in the primitive cell, in our DFT code (144 atoms): 20 s on 32 vCPUs (AMD EPYC)."]}